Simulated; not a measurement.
{"material": "an amorphous solid of 20.0% Li₂O, 80.0% GeO₂ by moles", "nominal_atomic_percent": {"Ge": 26.67, "Li": 13.33, "O": 60.0}, "how_its_cells_were_made": "The learned potential PET-MAD-S 1.6 cooled 6 melts of about 100 atoms (starting temperature 3500 to 3900 K) at 95 to 110 K/ps, with its pressure corrected to DFT's, to 45% of their starting temperature, and then to 300 K in a few ps. VASP, in r²SCAN+rVV10 without spin, then relaxed each glass's atoms and volume at 0 K. Springs kept the hot anions from pairing. So fast a quench leaves more disorder than a real glass has, and the composition may really crystallise or unmix.", "cell": "Number 4 of 6. One cell's values scatter about the glass's.", "atoms_in_the_cell": {"Ge": 27, "Li": 14, "O": 61}, "structure": {"method": "A learned potential's quench, last relaxed in r²SCAN+rVV10 by our DFT code.", "cubic_cell_side_angstrom": 10.904, "positions_angstrom": {"Ge": [[1.65, 8.47, 6.99], [4.98, 0.89, 1.52], [5.93, 8.62, 9.11], [3.28, 1.55, 3.4], [6.85, 8.86, 5.95], [1.4, 0.16, 8.68], [1.28, 7.42, 0.37], [8.21, 3.47, 6.58], [2.59, 3.2, 5.92], [6.76, 0.8, 6.76], [3.82, 4.42, 10.11], [1.28, 0.44, 5.54], [10.78, 3.91, 4.57], [10.44, 7.15, 8.7], [3.55, 5.83, 7.15], [6.62, 6.2, 7.44], [9.17, 3.65, 0.96], [4.15, 2.01, 8.26], [1.79, 6.11, 3.09], [6.58, 7.56, 3.27], [10.19, 1.24, 2.94], [8.77, 9.51, 3.49], [9.13, 4.23, 9.23], [0.13, 10.47, 0.41], [4.82, 5.23, 2.2], [3.47, 9.43, 0.14], [8.61, 8.73, 10.67]], "Li": [[9.35, 6.73, 2.2], [7.96, 0.62, 1.16], [7.01, 6.05, 10.87], [0.92, 4.83, 0.01], [5.58, 2.9, 4.28], [9.53, 10.65, 6.18], [9.15, 7.25, 5.11], [3.7, 7.9, 4.87], [2.24, 1.97, 0.08], [5.73, 10.22, 3.79], [1.01, 9.0, 3.72], [9.66, 1.06, 8.39], [7.73, 4.82, 3.42], [6.25, 3.08, 10.76]], "O": [[0.88, 6.17, 1.52], [9.22, 2.0, 1.41], [3.88, 3.34, 7.16], [1.54, 9.53, 5.61], [2.09, 10.48, 10.87], [0.83, 6.6, 9.77], [0.79, 3.11, 5.83], [8.43, 7.22, 0.54], [8.51, 9.2, 5.26], [2.51, 5.03, 6.02], [7.18, 9.16, 2.73], [1.77, 9.34, 8.51], [2.96, 7.8, 0.59], [9.24, 2.98, 7.96], [6.32, 10.6, 5.48], [7.92, 6.64, 3.74], [3.41, 1.79, 1.62], [9.42, 5.76, 8.47], [9.2, 10.24, 0.46], [5.92, 4.26, 3.07], [9.5, 8.54, 9.11], [4.33, 9.14, 9.56], [8.65, 0.33, 3.13], [0.17, 8.7, 0.53], [0.22, 7.45, 7.11], [3.62, 5.69, 8.89], [0.46, 5.47, 4.1], [5.43, 0.92, 7.9], [10.12, 8.51, 3.22], [5.36, 6.93, 2.2], [10.61, 0.6, 4.69], [7.31, 4.59, 7.62], [5.18, 5.91, 6.51], [3.13, 5.07, 2.61], [7.88, 4.06, 10.5], [3.42, 3.02, 4.33], [2.35, 3.83, 10.67], [8.27, 0.41, 7.4], [2.63, 1.37, 6.25], [6.33, 6.85, 9.07], [5.94, 9.08, 7.45], [6.33, 1.46, 0.72], [2.73, 1.28, 9.02], [9.06, 4.82, 2.14], [5.04, 4.94, 0.43], [0.4, 0.43, 7.23], [4.56, 10.08, 1.35], [7.03, 9.39, 10.18], [5.03, 1.02, 3.35], [0.45, 0.42, 1.9], [9.1, 4.12, 5.21], [5.68, 8.23, 4.69], [6.97, 2.42, 5.92], [10.34, 3.85, 10.47], [4.8, 3.02, 9.57], [7.64, 7.26, 6.52], [2.2, 0.34, 3.89], [2.28, 7.61, 3.69], [0.08, 0.55, 9.8], [10.89, 2.85, 3.19], [3.11, 7.54, 6.78]]}}, "density": {"method": "The volume that VASP's r²SCAN+rVV10 gave after the learned potential's quench.", "known_error": "It was 4% from the measured density (root mean square) in 45 oxide glasses and dense films.", "g_per_cm3": 3.89}, "thermal_conductivity": {"method": "Calculated by the harmonic theory of Allen and Feldman, in r²SCAN+rVV10 without spin, by our plane-wave PAW DFT code. That relaxed the cell's atoms again at its volume, to 0.003 eV/Å, and found its force constants by perturbation theory, at 500 eV and Γ. They were interpolated to 4×4×4 wavevectors, with the long-ranged forces of the Born charges. A mode's diffusivity sums its couplings to the others by the heat flux, and we gave that sum's delta function a Gaussian's standard deviation of 1.1 meV, which is four spacings of the lower half of the modes. The modes have Bose–Einstein statistics, and the structure is frozen at every temperature. Anharmonicity, the long free paths of sound waves, any electrons' heat and a film's interfaces are left out.", "known_error": "It usually reads low, and it failed its check on films. For about 55 bulk oxide glasses at room temperature, it gave a median 0.8 of the measured value, and 0.65 to 1.1 for eight in ten. About a quarter of those were measured as diffusivities, which we multiplied by our own heat capacities. For 19 oxide and nitride films the median was 0.8 too, but that range was 0.5 to 1.6, and it predicted the changes between one laboratory's films no better than assuming none. In–Zn and In–Ga–Zn oxides read 0.45 to 0.75, and no oxide of Hf or Zr could be checked. Other temperatures are nearly unchecked, and the cold values can be much lower still, as Si₃N₄'s was at 100 K.", "cautions": ["Some of these results are doubtful; see the notes after them."], "at_300_k_w_per_m_k": 0.73, "along_x_y_and_z_at_300_k_w_per_m_k": [0.679, 0.746, 0.765], "by_temperature_w_per_m_k": {"100 K": 0.414, "150 K": 0.547, "200 K": 0.631, "250 K": 0.689, "300 K": 0.73, "400 K": 0.782, "500 K": 0.812, "600 K": 0.831}, "notes_on_the_results": {"cautions": ["In this cell, some interpolated modes away from Γ are imaginary, and are left out."]}}, "dielectric_response": {"method": "Perturbation theory in r²SCAN+rVV10 by our DFT code, on a shifted 2×2×2 mesh, with the ions' part from the harmonic modes at Γ. One soft mode can dominate that part in a cell.", "known_error": "These weren't themselves checked against measurements. In 356 oxide cells both constants were a median 2% above those of a method in VASP, whose static constant erred by about 25% against measured oxides. That one was 1.6 to 1.8 times too high for five of nine films with much La or Zr, and only 0.4 to 0.6 of the four highest measured constants, those of Nb₂O₅, SrTa₂O₆, LaLuO₃ and a bismuth borate.", "electronic_dielectric_constant": 2.92, "static_dielectric_constant": 9.6, "mean_born_charges_e": {"Ge": 3.3, "Li": 1.1, "O": -1.71}}, "run_times": ["r²SCAN+rVV10 relaxation, perturbation theory with a field and Allen–Feldman sums in our DFT code (102 atoms): 557 s on 16 vCPUs (AMD EPYC)."]}